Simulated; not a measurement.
{"formula": "TiMn2Pt9", "space_group": "P4/mmm", "property": "electric field gradients and quadrupole couplings", "method": {"name": "r²SCAN", "program": "dft", "known_error": "These runs use the DFT code's usual PAW data, as the ground state did."}, "notes": ["The gradients are for atoms at rest. Vzz is the tensor's principal value of largest size. A coupling is the size of eQVzz/h, for the isotope's tabulated quadrupole moment Q (Stone, IAEA, INDC(NDS)-0833, 2021). A site's number counts its element's sites in the structure's order.", "Spin–orbit coupling is left out, which can move the gradients at and beside Pt. In our tests it moved some heavy elements' by next to nothing, and Bi's in Bi₂Se₃ by over half.", "The gradients are those of the magnetic state, whose order, uneven filling of the orbitals or slight distortion can give a site a gradient or an asymmetry that the structure's symmetry forbids. Where it makes a site's atoms differ, the largest is given. An NQR line leaves out the hyperfine field of that order, which would split it.", "The remaining notes are on the crystal's structure and ground state.", "r²SCAN can give a metal moments that are too large, or that the real one lacks, and can choose the wrong order."], "caution": "Some of these results are doubtful; see the notes after them.", "structure": {"cell": {"a": 3.915, "c": 11.737}, "sites": [["Ti", "1a", 0, 0, 0], ["Mn", "2g", 0, 0, 0.3358], ["Pt", "1c", 0.5, 0.5, 0], ["Pt", "2e", 0, 0.5, 0.5], ["Pt", "2h", 0.5, 0.5, 0.3321], ["Pt", "4i", 0, 0.5, 0.164]], "relaxed_in": "r²SCAN", "starting_structure": "a calculated one from the Alexandria database"}, "values": {"sites": {"Ti": {"Vzz_1e21_V_per_m2": -0.48, "asymmetry": 0.0, "isotope": "49Ti", "quadrupole_coupling_size_MHz": 2.87, "highest_NQR_line_MHz": 0.615}, "Mn": {"Vzz_1e21_V_per_m2": 0.21, "asymmetry": 0.0, "isotope": "55Mn", "quadrupole_coupling_size_MHz": 1.7, "highest_NQR_line_MHz": 0.51}, "Pt1": {"Vzz_1e21_V_per_m2": -8.75, "asymmetry": 0.0, "Vzz_axis": "along c"}, "Pt2": {"Vzz_1e21_V_per_m2": -3.19, "asymmetry": 0.22, "Vzz_axis": "at right angles to c"}, "Pt3": {"Vzz_1e21_V_per_m2": -2.17, "asymmetry": 0.0, "Vzz_axis": "along c"}, "Pt4": {"Vzz_1e21_V_per_m2": -5.37, "asymmetry": 0.22, "Vzz_axis": "at right angles to c"}}}, "ground_state": {"method": "r²SCAN", "program": "dft", "energy_above_hull_meV_per_atom": 5, "magnetic_order": "ferromagnetic"}, "notes_on_the_results": {"notes": ["At Pt3, a coarser mesh of k-points changes the gradient by 9%.", "By Löwdin's projections in the DFT code, Pt1's d orbitals hold 8.94 electrons, and dxy + dx²−y² − (dxz + dyz)/2 − dz² is +0.02, with z along the axis of Vzz; Pt2's d orbitals hold 9.02 electrons, and dxy + dx²−y² − (dxz + dyz)/2 − dz² is +0.09, with z along the axis of Vzz; Pt4's d orbitals hold 8.97 electrons, and dxy + dx²−y² − (dxz + dyz)/2 − dz² is +0.06, with z along the axis of Vzz. These counts move charge from anions to cations, so they compare only between sites with like neighbours, and to about 0.03 electron. A positive imbalance makes Vzz more positive, but uneven p orbitals, which aren't counted, often outweigh it.", "The gradient at Pt1, Pt2, Pt3 and Pt4 is what is left of large parts that cancel.", "At Ti and Mn, a coarser mesh of k-points may change the gradient by up to a quarter, or by 0.04 × 10²¹ V/m² where it is small.", "We haven't compared a gradient at Pt1, Pt2, Pt3 and Pt4 with measurement, so the known error doesn't cover it."]}, "run_times": {"this_property": ["r²SCAN single point with electric field gradients (12 atoms, 1,024 k-points, spin-polarised): 49 s on 16 vCPUs (Intel Xeon).", "r²SCAN single point with electric field gradients on a coarser k-mesh as a check (12 atoms, 486 k-points, spin-polarised): 3.3 min on 4 vCPUs (Intel Xeon).", "r²SCAN single point (12 atoms, 648 k-points, spin-polarised): 42 s on 16 vCPUs (AMD EPYC).", "Together these used 38 vCPU-minutes."]}}